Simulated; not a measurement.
{"step": "Hf(CH3)2Cp2* + H* → Hf(CH3)2(Cp)* + CpH*", "abbreviations": {"CpH": "cyclopentadiene, C5H6", "Cp": "cyclopentadienyl, C5H5"}, "face": "HfSi(210)", "about": "Part of a network of reactions for the thermal atomic layer deposition of HfSi on itself. The slab was cut from the crystal at rev-vdW-DF2's lattice (a = 6.878, b = 3.778, c = 5.234 Å), and is 6.0 Å thick, with its lowest 42% of atoms held and Si outermost. In rev-vdW-DF2 it had the lowest surface energy of 39 endings of 9 low-index faces that aren't polar, each in its smallest cell, at chemical potentials midway between those of the film's equilibria with its two neighbouring solids. In rev-vdW-DF2's tests of this slab with Cl, CO and an adatom, a finer k-mesh than the energies' moved an energy of adsorption by up to 0.004 eV (0.2%), a wider cell (where the site was the same) by 0.009 eV (0.5%), and more held layers by 0.07 eV (4.1%), where the percentages are of those energies' mean size.", "method": "Plane-wave PAW DFT in our DFT code. rev-vdW-DF2 made the structures and vibrations, from starts that learned potentials proposed, and r²SCAN+rVV10, optB88-vdW and RPBE are single points on those structures. optB88-vdW is close kin to rev-vdW-DF2, so their agreement shows little, and RPBE has no dispersion, so it binds large fragments too weakly. A star marks what is adsorbed. Each fragment is alone in its cell on a clean face, where a film that grows is crowded and rough. Energies are electronic, with no zero-point energy unless they say so. The slab is Hf48Si48, with its lowest 40 atoms held, in a cell of 2.14 nm² by 25 Å, with a dipole correction. Its k-mesh is 2×2 shifted for structures and 2×2 shifted for energies, which are extrapolated from a Gaussian smearing of 0.2 eV. Each energy had a search for lower electronic states. rev-vdW-DF2's also tested for a magnet, and the other methods have spin only where it found one. Wavenumbers are with the slab held still, so by the reduced mass the stretch of a bond to one of its atoms is too low, by up to about half where that atom is much the lighter. Reactants and products are each at their lowest found, and apart, from runs that aren't among those timed here. For a metal complex that any cycle doses, a whole silane, H2, O2, O3 and N2O, that is only among the forms in which it lands from the gas. Atoms count as bonded within 1.22 times the sum of their covalent radii plus 0.1 Å, and hollows of different stacking aren't told apart.", "search": "The learned potential PET-MAD began 64 scans, and refined the lowest. Another learned potential climbed from 32 copies of the lowest tops. DFT tried 1 of the lowest paths, and a lower one may exist. Moves between sites and conformers are taken to be faster than the step. One calculator jumped between all these structures, which is the likely cause of any warning on its trajectory's energy.", "known_errors": ["Against 15 barriers of small molecules on Ru, Rh, Ir and NiAl, derived from measurements (three are those of functionals that match molecular beams, one of them RPBE), the mean absolute error was 0.41 eV (46% of the mean size) in rev-vdW-DF2, 0.50 (55%) in r²SCAN+rVV10, 0.35 (39%) in optB88-vdW and 0.16 (18%) in RPBE. On average rev-vdW-DF2 put the 7 from the gas 0.56 eV (77%) too low, the 5 splittings on the surface 0.29 eV (31%) too low and the 3 recombinations 0.28 eV (22%) too high. In rev-vdW-DF2, 29 differences between them of over 0.2 eV (0.87 on average) were 58% off, and 86% had the right sign. So rev-vdW-DF2 missed our pass mark (0.2 eV and 25%, with differences under 50% off and 85% right in sign). RPBE met it. Trends between faces are barely tested. No measured case had a halogen, a precursor or a large ligand, or was on Mo or a silicide.", "In all 26 whole reactions that were checked against tabulated enthalpies (of metal halides, carbonyls and RuO₄), all four methods put the way from the gaseous precursor to the film too far uphill, by a mean 1.6 to 1.9 eV a molecule (47% to 57% of the mean size). Their spread doesn't show this error, and how it's shared among the steps is unknown.", "A random 162 steps were searched again on PET-MAD alone, about three times as hard and from another seed. In rev-vdW-DF2 its top was over 0.1 eV lower (about 14% of a typical barrier) in 24, and that much higher in 11. Only 10 of the lower ones were converged saddles that lead to the products, and those were at most 0.5 eV lower.", "As a test of the program alone, VASP made r²SCAN+rVV10 single points on the same structures for 1099 steps of smaller fragments without spin. Its barriers differed from our DFT code's by a mean 0.004 eV (0.6% of their mean size), and by at most 0.03."], "outcome": "On the lowest proposed path DFT couldn't converge this step's saddle, so the barrier is only an estimate, which may be too high or too low. The top is no stationary point: DFT relaxed it with its reacting coordinates held where PET-MAD's path was highest, and with springs on any other bond within the adsorbate that was about to part. Its distances from the slab were held too, as a first relaxation slid away from that point or was otherwise unsound. ", "reaction_energy_eV": {"rev-vdW-DF2": -0.58, "r²SCAN+rVV10": -0.51, "optB88-vdW": -0.39, "RPBE": 0.29, "range": "0.87 eV, 197% of their mean size (0.19 eV without RPBE)", "signs": "differ, but only by RPBE's"}, "in_rev-vdW-DF2": {"apart": {"Hf(CH3)2Cp2*": "C to 1 Hf (×2)", "H*": "H to 2 Hf", "Hf(CH3)2(Cp)*": "Hf to 3 Hf and 2 Si; C to 1 Hf (×2); H to 1 Hf (×2)", "CpH*": "C to 1 Hf (×2); C to 2 Hf; C to 1 Si"}, "at_the_top": {"bonds_to_the_slab_Å": {"Hf1–Si(s)": [2.74, 2.85], "Hf1–Hf(s)": [3.27, 3.65], "C2–Hf(s)": [2.4], "H4–Hf(s)": [2.19], "C10–Hf(s)": [2.5], "H30–Si(s)": [1.89], "H30–Hf(s)": [1.97, 1.99]}, "own_bonds_Å": {"Hf1–C2": 2.33, "Hf1–C6": 2.29, "C10–C12": 1.43, "C12–C14": 1.43, "C14–C16": 1.4, "C10–C18": 1.44, "C16–C18": 1.43, "Hf1–C20": 2.53, "Hf1–C22": 2.54, "C20–C22": 1.42, "Hf1–C24": 2.54, "C22–C24": 1.43, "Hf1–C26": 2.5, "C24–C26": 1.41, "Hf1–C28": 2.5, "C20–C28": 1.42, "C26–C28": 1.42}, "bader_charge_e": -0.74, "bader_charges_e": {"Hf1": 1.82, "C2": -0.59, "C6": -0.46, "C10": -0.24, "C12": -0.12, "C14": -0.08, "C16": -0.14, "C18": -0.07, "C20": -0.11, "C22": -0.22, "C24": -0.19, "C26": -0.15, "C28": -0.14}, "work_function_eV": {"clean": 4.4, "with_it": 3.99}, "d_band_centre_of_the_bonded_atoms_when_clean_eV": 1.39, "largest_move_of_a_slab_atom_Å": 0.21, "wavenumbers_cm-1": "61i 36 40 57 63 77 88 100 113 127 140 167 209 220 254 256 260 267 283 311 365 382 411 451 481 497 545 566 587 596 631 638 679 687 754 764 778 785 804 813 827 834 837 850 871 895 947 993 1000 1008 1012 1036 1048 1055 1058 1101 1121 1139 1238 1243 1252 1316 1323 1336 1347 1365 1372 1388 1393 1402 1417 1422 1426 1498 2669 2824 2867 2944 2975 3017 3049 3091 3104 3116 3122 3129 3132 3147 3158 3161"}}, "notes": ["Hf(CH3)2Cp2* is taken as it lands from the gas, with no full bond from its Hf to the slab. A form with one may be much lower, and may be the one in which it lands on another face.", "Whatever has over nine atoms other than H is in a wider cell than the rest. Each energy is taken against its own cell's clean slab."], "run_times": ["a search for a fragment's poses with the learned potential PET-MAD (125 atoms): 888 s on 16 vCPUs (AMD EPYC).", "a search for a step's saddles with the learned potential PET-MAD (126 atoms): 4,875 s on 16 vCPUs (AMD EPYC).", "rev-vdW-DF2 search for a saddle and its ends in our DFT code, with the learned potential PET-MAD choosing the steps (126 atoms): 8,879 s on 16 vCPUs (AMD EPYC).", "rev-vdW-DF2 relaxation of a slab in our DFT code (96 atoms): 89 s on 16 vCPUs (AMD EPYC).", "rev-vdW-DF2 single point on a slab in our DFT code, with a search for lower electronic states, 3 runs (96 to 126 atoms): 130 to 662 s each on 16 vCPUs (AMD EPYC, Intel Xeon).", "r²SCAN+rVV10 single point on a slab in our DFT code, with a search for lower electronic states, 2 runs (96 to 126 atoms): 271 to 327 s each on 16 vCPUs (AMD EPYC, Intel Xeon).", "optB88-vdW single point on a slab in our DFT code, with a search for lower electronic states, 2 runs (96 to 126 atoms): 138 to 410 s each on 16 vCPUs (Intel Xeon).", "RPBE single point on a slab in our DFT code, with a search for lower electronic states, 2 runs (96 to 126 atoms): 66 to 245 s each on 16 vCPUs (AMD EPYC, Intel Xeon).", "searches for saddles and their ends with a learned potential, and not DFT (126 atoms): 40 s on one shared H100.", "rev-vdW-DF2 relaxation of a held top in our DFT code, with the learned potential PET-MAD choosing the steps (126 atoms): 406 s on 16 vCPUs (Intel Xeon).", "rev-vdW-DF2 force constants of an adsorbate by finite differences in our DFT code, 5 runs (126 atoms): 1,645 to 2,920 s each on 16 vCPUs (AMD EPYC, Intel Xeon)."]}